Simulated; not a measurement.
{"formula": "LaHfNi10", "space_group": "Pmmm", "property": "magnetic ground state among collinear orders", "method": {"name": "r²SCAN", "program": "dft", "known_error": "On metals of V to Ni other than oxides and halides in our tests, it told rightly whether a magnet has a net moment or is an antiferromagnet in 82 of 96, made strong magnets' net moments 14% too large on average, and gave moments to 13 of 22 that have no magnetic order. Its competing phases and elements may have used any of our builds. Put on one zero, their energies agreed within 0.13 meV per atom in nine of ten, but about one magnetic run in fifty ended in another state."}, "notes": ["The moments are spins alone, and a site's is that within a sphere whose radius is about 0.4 of its atom's shortest bond.", "A label such as Ni1 counts that element's sites, in the structure's order.", "The values with spin–orbit coupling rest on a further run, with no atom moved and the spins started along c. All the others leave it out.", "Moments that are too large can reverse the polarisation's sign, as they do in iron.", "In our tests r²SCAN made most magnetic metals' net moments too large, a few by over half. A weak moment can be several times too large, and even a large one may not be real."], "caution": "Some of these results are doubtful; see the notes after them.", "values": {"magnetic_order": "ferromagnetic", "kind_of_order_is_decided_in_this_method": true, "net_moment_μB_per_formula_unit": 3.29, "magnetisation_T": 0.24, "site_moments_μB": {"La": -0.07, "Hf": -0.09, "Ni1": 0.51, "Ni2": 0.41, "Ni3": 0.33, "Ni4": 0.35, "Ni5": 0.46}, "spin_polarisation_at_fermi_level_percent": -51, "with_spin_orbit": {"sizes_of_spin_moments_μB": {"Ni": {"from": 0.33, "to": 0.51}}, "net_spin_moment_μB_per_formula_unit": 3.28}, "without_it_on_the_same_k_points": {"sizes_of_spin_moments_μB": {"Ni": {"from": 0.33, "to": 0.51}}, "net_spin_moment_μB_per_formula_unit": 3.3}, "list_of_orders": [{"order": "parallel spins", "energy_meV_per_magnetic_atom": 0}, {"order": "no moments", "energy_meV_per_magnetic_atom": 23}]}, "structure": {"cell": {"a": 3.924, "b": 4.803, "c": 8.388}, "sites": [["La", "1a", 0, 0, 0], ["Hf", "1g", 0, 0.5, 0.5], ["Ni", "1d", 0.5, 0, 0.5], ["Ni", "1f", 0.5, 0.5, 0], ["Ni", "2q", 0, 0, 0.3436], ["Ni", "2r", 0, 0.5, 0.1827], ["Ni", "4v", 0.5, 0.2578, 0.2637]], "relaxed_in": "r²SCAN", "starting_structure": "a calculated one, made by putting other elements into a structure from the Materials Project or the Crystallography Open Database and relaxing it with the learned potential PET-OMat"}, "ground_state": {"method": "r²SCAN", "program": "dft", "energy_above_hull_meV_per_atom": 38}, "notes_on_the_results": {"notes": ["By their coarse meshes of k-points, the list's energies can be several meV off.", "The polarisation is averaged over about 0.1 eV, and is negative since it favours the minority spin.", "This is the lowest state found from 11 collinear starts. The list's distances and energies, per Ni, are from rougher runs with fewer k-points, on the structure relaxed from parallel spins. With the full k-points, and relaxed only where that promised a gain, the best other state lies 23 meV per Ni higher."]}}